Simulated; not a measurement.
{"guest": "Ta", "face": "Ru(10-10)", "about": "Ta in place of Ru, from the face inwards. That bears on whether it gathers at the face of a growing film of Ru, or is buried in it.", "method": "Plane-wave PAW DFT in VASP 6.6.1, with its usual datasets at 450 eV. rev-vdW-DF2 made the structures, from the proposals of the learned potential PET-MAD. RPBE, BEEF-vdW and r²SCAN+rVV10 are single points on those, with all lengths scaled to each one's own lattice. The face is an ideal one, in a small cell with no other defect, and energies are electronic unless they say otherwise. The slab is Ru60, 10.0 Å thick with its lowest 18 atoms held, in a cell of 0.69 nm² by 23.7 Å. Its k-mesh is 3×3 for structures and 4×4 shifted for energies, which are extrapolated from a Gaussian smearing of 0.2 eV, and have a dipole correction. The slab's runs have no spin, and each state was tested for a magnet from one start in rev-vdW-DF2. Against rev-vdW-DF2's, lengths are +0.9% in RPBE, +0.8% in BEEF-vdW, -0.3% in r²SCAN+rVV10. The guest is counted from solid Ta, and the atom that it replaces from solid Ru.", "search": "One Ru atom was replaced in each of 4 of its planes. At each site, PET-MAD relaxed 32 starts up to 1.5 Å off the site, and DFT the lowest one or two that stayed within 2.4 Å of it and left the other atoms on theirs. Any structure in which whole planes of the film had slid was set aside, even if lower, since these values are for the unfaulted film. The guest may be lower between the atoms, on top of the face, or where a neighbour has filled the site, none of which is sought here, and nor is any barrier.", "known_errors": ["Our check against measurements, mostly quoted ones, had only lone atoms in pure metals, with no halogen and only two on a lattice site. It added the interstitials' zero-point energies. For the deepest H's energy against the enthalpy of solution in the bulk, in 14 cases (H), rev-vdW-DF2 was off by a mean 0.11 eV (24% of their mean size), and by 21% in the changes between them, which met our mark. The first figure is 42% in RPBE, 52% in BEEF-vdW and 23% in r²SCAN+rVV10. For the face's state against the deepest, beside the enthalpy of segregation, in 15 cases (C, S, Si and H), rev-vdW-DF2 was off by a mean 0.29 eV (23% of their mean size), and by 56% in the changes between them, which missed our mark. The first figure is 25% in RPBE, 25% in BEEF-vdW and 30% in r²SCAN+rVV10. Those on a lattice site were off by 0.70 eV (50%) and 0.75 eV (79%), against measurements that we had marked beforehand as weak.", "In random samples, the differences between a case's states and tops moved by a mean 0.01 eV (1% of their mean size) and at most 0.10 eV, in 174 cases, with two more k-points each way in rev-vdW-DF2. Lone atoms' formation energies then moved by a mean 0.01 eV (1% of their mean size) and at most 0.14 eV, in 171 cases. The Bader charges' grid wasn't tested.", "Our DFT code, a second code with its own datasets, differed on the energies between states and tops by a mean 0.02 eV (1% of their mean size) and at most 0.14 eV, in 122 cases, and in r²SCAN+rVV10 by a mean 0.02 eV (1% of their mean size) and at most 0.15 eV, in 122 cases. It didn't repeat the formation energies.", "On lattice sites, a larger slab moved those differences in rev-vdW-DF2 by a mean 0.11 eV (13% of their mean size) and at most 0.53 eV, in 18 cases, and the formation energies by a mean 0.09 eV (5% of their mean size) and at most 0.59 eV, in 20 cases.", "Between the atoms, a larger slab moved those differences in rev-vdW-DF2 by a mean 0.08 eV (4% of their mean size) and at most 0.37 eV, in 9 cases, and the formation energies by a mean 0.05 eV (4% of their mean size) and at most 0.20 eV, in 9 cases.", "With three times the starts, on the same potential, 1 of 119 states and 1 of 15 tops were new or over 0.05 eV lower."], "sites": [{"site_under_the_outermost_atoms_Å": 0.0, "the_guest_lies": "in the site", "formation_energy_eV": {"rev-vdW-DF2": -1.06, "RPBE": -0.95, "BEEF-vdW": -0.9, "r²SCAN+rVV10": -1.15, "range": "0.25 eV, 25% of their mean size", "signs": "agree"}, "energy_over_that_at_4.6_Å_eV": {"rev-vdW-DF2": -0.31, "RPBE": -0.2, "BEEF-vdW": -0.12, "r²SCAN+rVV10": -0.36, "range": "0.24 eV, 97% of their mean size", "signs": "agree"}, "in_rev-vdW-DF2": {"move_off_the_site_Å": 0.11, "height_over_the_clean_face's_outermost_atoms_Å": 0.11, "nearest_neighbours_Å": {"Ru": [2.65, 2.65, 2.65, 2.65, 2.7, 2.7, 2.78, 2.78]}, "bader_charge_e": 1.03, "largest_move_of_a_film_atom_Å": 0.08, "it_and_its_neighbours_Å": "Ta 0.00 0.00 0.11; Ru 1.35 2.14 -0.68; Ru 1.35 -2.14 -0.68; Ru -1.35 -2.14 -0.68; Ru -1.35 2.14 -0.68; Ru 1.33 0.00 -2.25; Ru -1.33 0.00 -2.25; Ru -2.78 0.00 0.03; Ru 2.78 0.00 0.03"}}, {"site_under_the_outermost_atoms_Å": 0.7, "the_guest_lies": "in the site", "formation_energy_eV": {"rev-vdW-DF2": -1.2, "RPBE": -1.14, "BEEF-vdW": -1.15, "r²SCAN+rVV10": -1.29, "range": "0.15 eV, 13% of their mean size", "signs": "agree"}, "energy_over_that_at_4.6_Å_eV": {"rev-vdW-DF2": -0.45, "RPBE": -0.4, "BEEF-vdW": -0.36, "r²SCAN+rVV10": -0.5, "range": "0.14 eV, 33% of their mean size", "signs": "agree"}, "in_rev-vdW-DF2": {"move_off_the_site_Å": 0.06, "height_over_the_clean_face's_outermost_atoms_Å": -0.63, "nearest_neighbours_Å": {"Ru": [2.67, 2.67, 2.68, 2.68, 2.68, 2.68, 2.71, 2.71, 2.75, 2.75]}, "bader_charge_e": 1.15, "largest_move_of_a_film_atom_Å": 0.08, "it_and_its_neighbours_Å": "Ta 0.00 0.00 -0.63; Ru 0.00 -2.13 -2.23; Ru 0.00 2.13 -2.23; Ru -1.38 2.20 0.05; Ru -1.38 -2.20 0.05; Ru 1.38 2.20 0.05; Ru 1.38 -2.20 0.05; Ru 2.71 0.00 -0.66; Ru -2.71 0.00 -0.66; Ru -1.37 0.00 -3.02; Ru 1.37 0.00 -3.02"}}, {"site_under_the_outermost_atoms_Å": 3.0, "the_guest_lies": "in the site", "formation_energy_eV": {"rev-vdW-DF2": -0.97, "RPBE": -0.97, "BEEF-vdW": -1.01, "r²SCAN+rVV10": -1.05, "range": "0.08 eV, 8% of their mean size", "signs": "agree"}, "energy_over_that_at_4.6_Å_eV": {"rev-vdW-DF2": -0.22, "RPBE": -0.22, "BEEF-vdW": -0.23, "r²SCAN+rVV10": -0.26, "range": "0.04 eV, 17% of their mean size", "signs": "agree"}, "in_rev-vdW-DF2": {"move_off_the_site_Å": 0.02, "height_over_the_clean_face's_outermost_atoms_Å": -2.98, "nearest_neighbours_Å": {"Ru": [2.67, 2.67, 2.67, 2.67, 2.7, 2.7, 2.71, 2.71, 2.73, 2.73, 2.76, 2.76]}, "bader_charge_e": 1.26, "largest_move_of_a_film_atom_Å": 0.05, "it_and_its_neighbours_Å": "Ta 0.00 0.00 -2.98; Ru 1.36 2.16 -2.21; Ru -1.36 2.16 -2.21; Ru -1.36 -2.16 -2.21; Ru 1.36 -2.16 -2.21; Ru 0.00 -2.16 -4.60; Ru 0.00 2.16 -4.60; Ru -1.35 0.00 -0.63; Ru 1.35 0.00 -0.63; Ru -2.73 0.00 -3.00; Ru 2.73 0.00 -3.00; Ru -1.37 0.00 -5.37; Ru 1.37 0.00 -5.37"}}, {"site_under_the_outermost_atoms_Å": 4.6, "the_guest_lies": "in the site", "formation_energy_eV": {"rev-vdW-DF2": -0.75, "RPBE": -0.75, "BEEF-vdW": -0.79, "r²SCAN+rVV10": -0.79, "range": "0.04 eV, 5% of their mean size", "signs": "agree"}, "in_rev-vdW-DF2": {"move_off_the_site_Å": 0.02, "height_over_the_clean_face's_outermost_atoms_Å": -4.57, "nearest_neighbours_Å": {"Ru": [2.68, 2.68, 2.68, 2.68, 2.7, 2.7, 2.73, 2.73, 2.75, 2.75, 2.75, 2.75]}, "bader_charge_e": 1.23, "largest_move_of_a_film_atom_Å": 0.06, "it_and_its_neighbours_Å": "Ta 0.00 0.00 -4.57; Ru 1.37 -2.16 -5.37; Ru -1.37 -2.16 -5.37; Ru 1.37 2.16 -5.37; Ru -1.37 2.16 -5.37; Ru 0.00 -2.16 -2.96; Ru 0.00 2.16 -2.96; Ru 2.73 0.00 -4.57; Ru -2.73 0.00 -4.57; Ru -1.35 0.00 -6.97; Ru 1.35 0.00 -6.97; Ru 1.36 0.00 -2.18; Ru -1.36 0.00 -2.18"}}], "run_times": ["rev-vdW-DF2 single points on a crystal at several volumes in VASP, 2 runs (1 to 2 atoms): 370 to 398 s each on 16 vCPUs (AMD EPYC).", "RPBE single points on a crystal at several volumes in VASP, 2 runs (1 to 2 atoms): 25 to 45 s each on 16 vCPUs (AMD EPYC).", "BEEF-vdW single points on a crystal at several volumes in VASP, 2 runs (1 to 2 atoms): 384 to 386 s each on 16 vCPUs (AMD EPYC).", "r²SCAN+rVV10 single points on a crystal at several volumes in VASP, 2 runs (1 to 2 atoms): 97 to 132 s each on 16 vCPUs (AMD EPYC).", "a search with the learned potential PET-MAD, 5 runs (60 atoms): 39 to 60 s each on 16 vCPUs (AMD EPYC, Intel Xeon).", "rev-vdW-DF2 relaxation of a slab in VASP, with the learned potential PET-MAD choosing the steps, 6 runs (60 atoms): 1,235 to 1,898 s each on 16 vCPUs (AMD EPYC).", "rev-vdW-DF2 single point on a slab in VASP, with Bader's charges by critic2, 5 runs (60 atoms): 838 to 1,452 s each on 16 vCPUs (AMD EPYC).", "RPBE, BEEF-vdW and r²SCAN+rVV10 single points on a slab in VASP, 5 runs (60 atoms): 2,669 to 4,964 s each on 16 vCPUs (AMD EPYC, Intel Xeon).", "rev-vdW-DF2 test for spin in VASP, 5 runs (60 atoms): 1,815 to 3,309 s each on 16 vCPUs (AMD EPYC)."]}